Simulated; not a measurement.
{"formula": "C6H6O2S", "space_group": "P2_1/c", "property": "Bader charges", "method": {"name": "r²SCAN+rVV10, with Bader's analysis of the density", "program": "our DFT code", "known_error": "In our tests on over 100 crystals, our DFT code's and VASP's mean charges of an element differed by 0.01 e in the median, and by about 0.3 e at most, in perchlorates, where our DFT code's match a calculation with all the electrons."}, "notes": ["Sites are numbered by element in the order of the structure's list, and are given only where an element's atoms differ by 0.05 e or more.", "A Bader charge is not an oxidation state: in a salt it's usually smaller, and in an alloy it also counts how the atoms share the space.", "Our own script averages the atoms' charges, and gives any maximum of the density on a bond between two like atoms of a non-metal or metalloid to those atoms.", "The remaining notes are on the crystal's structure and ground state.", "In a crystal of molecules, the gap in r²SCAN+rVV10 was typically 35 to 45% narrower than by G₀W₀ in our tests."], "values": {"mean_charges_e": {"C": 0.23, "H": 0.17, "O": -1.19, "S": -0.06}, "charges_of_unlike_sites_e": {"C1": 0.48, "C2": 0.63, "C3": 0.53, "C4": 0.05, "C5": -0.3, "C6": 0.0, "H1": 0.15, "H2": 0.07, "H3": 0.11, "H4": 0.6, "H5": 0.06, "H6": 0.06}, "mean_basin_volumes_Å3": {"C": 9.7, "H": 5.4, "O": 14.8, "S": 30.5}}, "structure": {"cell": {"a": 5.329, "b": 8.504, "c": 13.486, "beta": 99.88}, "sites": [["C", "4e", 0.0661, 0.1331, 0.3066], ["C", "4e", 0.0756, 0.7164, 0.5335], ["C", "4e", 0.1269, 0.1819, 0.4797], ["C", "4e", 0.1353, 0.7321, 0.2117], ["C", "4e", 0.2204, 0.6877, 0.6315], ["C", "4e", 0.2941, 0.1435, 0.5755], ["H", "4e", 0.1453, 0.0677, 0.2503], ["H", "4e", 0.224, 0.1958, 0.639], ["H", "4e", 0.2312, 0.7527, 0.7885], ["H", "4e", 0.2863, 0.575, 0.4791], ["H", "4e", 0.3106, 0.0164, 0.5863], ["H", "4e", 0.4859, 0.1884, 0.5742], ["O", "4e", 0.1398, 0.6437, 0.4531], ["O", "4e", 0.1921, 0.1061, 0.3996], ["S", "4e", 0.4707, 0.5642, 0.6459]], "relaxed_in": "r²SCAN+rVV10", "starting_structure": "a measured one from the Crystallography Open Database"}, "ground_state": {"method": "r²SCAN+rVV10", "program": "our DFT code", "energy_above_hull_meV_per_atom": 239, "magnetic_order": "none"}, "run_times": {"this_property": ["Our DFT code, r²SCAN+rVV10 single point with Bader charges (60 atoms, 72 k-points): 26 s on 16 vCPUs (AMD EPYC)."]}}